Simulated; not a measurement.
{"formula": "EuAl", "space_group": "Pmmn", "property": "magnetic ground state among collinear orders", "method": {"name": "r²SCAN", "program": "dft", "known_error": "On compounds whose moments are Eu's in our tests, it told rightly whether a magnet has a net moment or is an antiferromagnet in 40 of 65, gave a net moment to 25 of the 51 antiferromagnets, and gave moments to all 6 that have no magnetic order. Its competing phases and elements may have used one too. Put on one zero, their energies agreed within 0.13 meV per atom in nine of ten, but about one magnetic run in fifty ended in another state."}, "notes": ["The moments are spins alone, and a site's is that within a sphere whose radius is about 0.4 of its atom's shortest bond.", "A label such as Eu1 counts that element's sites, in the structure's order.", "The polarisation is averaged over about 0.1 eV.", "Eu's filled 4f levels lie too high, and can add states of one spin at the Fermi level, so the polarisation may be far too large.", "r²SCAN puts Eu's filled 4f levels too high, which narrows the gap of a compound of divalent Eu or closes it, and its volume can be 5% too small.", "r²SCAN can choose the wrong magnetic order in a metal."], "caution": "Some of these results are doubtful; see the notes after them.", "structure": {"origin_choice": 2, "cell": {"a": 5.748, "b": 9.429, "c": 9.945}, "sites": [["Eu", "2a", 0.25, 0.25, 0.0089], ["Eu", "4e", 0.25, 0.0703, 0.4144], ["Eu", "4e", 0.25, 0.5513, 0.8086], ["Al", "2b", 0.25, 0.75, 0.5417], ["Al", "4e", 0.25, 0.6069, 0.1275], ["Al", "4f", 0.008, 0.25, 0.6857]], "relaxed_in": "r²SCAN", "starting_structure": "a calculated one from the Materials Project"}, "values": {"magnetic_order": "ferromagnetic", "kind_of_order_is_decided_in_this_method": true, "net_moment_μB_per_formula_unit": 7.32, "magnetisation_T": 1.58, "site_moments_μB": {"Eu1": 7.01, "Eu2": 6.95, "Eu3": 6.92, "Al1": -0.07, "Al2": -0.06, "Al3": -0.04}, "spin_polarisation_at_fermi_level_percent": 58, "list_of_orders": [{"order": "parallel spins", "energy_meV_per_magnetic_atom": 0}, {"order": "spins opposed in none of the Eu2–Eu2 pairs at 3.39 Å, all of the Eu1–Eu3 pairs at 3.47 Å, none of the Eu2–Eu2 pairs at 3.59 Å and none of the Eu1–Eu3 pairs at 3.88 Å", "energy_meV_per_magnetic_atom": 12.6}, {"order": "spins opposed in none of the Eu2–Eu2 pairs at 3.39 Å, none of the Eu1–Eu3 pairs at 3.47 Å, none of the Eu2–Eu2 pairs at 3.59 Å and all of the Eu1–Eu3 pairs at 3.88 Å", "energy_meV_per_magnetic_atom": 22}, {"order": "spins opposed in all of the Eu2–Eu2 pairs at 3.39 Å, half of the Eu1–Eu3 pairs at 3.47 Å, all of the Eu2–Eu2 pairs at 3.59 Å and half of the Eu1–Eu3 pairs at 3.88 Å", "energy_meV_per_magnetic_atom": 54}]}, "ground_state": {"method": "r²SCAN", "program": "dft", "energy_above_hull_meV_per_atom": 0}, "notes_on_the_results": {"notes": ["By their coarse meshes of k-points, the list's energies can be several meV off.", "Learned potentials relaxed some other structures of this formula and put them higher, and DFT didn't calculate them, so one may still be lower.", "This is the lowest state found from 34 collinear starts. The list's distances and energies, per Eu, are from rougher runs with fewer k-points, on the structure relaxed from parallel spins. With the two compared states relaxed and with the full k-points, the best other state lies 11.5 meV per Eu higher. The list leaves out further states, from +27 up."]}}